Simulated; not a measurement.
{"formula": "KNaSc2Cl8", "space_group": "P2/m", "property": "electric field gradients and quadrupole couplings", "method": {"name": "r²SCAN+rVV10", "program": "dft", "known_error": "In our tests on 74 crystals, 83 quadrupole couplings of various elements lay typically 10% from the measured ones, and within 25% four times in five, though small ones can be far off."}, "notes": ["The gradients are for atoms at rest. Vzz is the tensor's principal value of largest size. A coupling is the size of eQVzz/h, for the isotope's tabulated quadrupole moment Q (Stone, IAEA, INDC(NDS)-0833, 2021). A site's number counts its element's sites in the structure's order.", "The remaining notes are on the crystal's structure and ground state.", "The gap of a halide in r²SCAN+rVV10 is typically 25 to 35% too narrow, by our tests."], "structure": {"cell": {"a": 6.141, "b": 7.68, "c": 6.658, "beta": 92.22}, "sites": [["K", "1a", 0, 0, 0], ["Na", "1b", 0, 0.5, 0], ["Sc", "2l", 0.5, 0.2546, 0.5], ["Cl", "2m", 0.275, 0, 0.6258], ["Cl", "2n", 0.2681, 0.5, 0.6379], ["Cl", "4o", 0.281, 0.2667, 0.1902]], "relaxed_in": "r²SCAN+rVV10", "starting_structure": "a calculated one from the Alexandria database"}, "values": {"sites": {"K": {"Vzz_1e21_V_per_m2": -1.56, "asymmetry": 0.76, "isotope": "39K", "quadrupole_coupling_size_MHz": 2.27, "highest_NQR_line_MHz": 1.24}, "Na": {"Vzz_1e21_V_per_m2": -0.86, "asymmetry": 0.62, "isotope": "23Na", "quadrupole_coupling_size_MHz": 2.17, "highest_NQR_line_MHz": 1.15}, "Sc": {"Vzz_1e21_V_per_m2": -4.21, "asymmetry": 0.45, "isotope": "45Sc", "quadrupole_coupling_size_MHz": 22.4, "highest_NQR_line_MHz": 4.7}, "Cl1": {"Vzz_1e21_V_per_m2": -7.52, "asymmetry": 0.61, "Vzz_axis": "at 88° to its shortest bond (to Sc)", "isotope": "35Cl", "quadrupole_coupling_size_MHz": 14.9, "highest_NQR_line_MHz": 7.88}, "Cl2": {"Vzz_1e21_V_per_m2": -9.47, "asymmetry": 0.18, "Vzz_axis": "at 87° to its shortest bond (to Sc)", "isotope": "35Cl", "quadrupole_coupling_size_MHz": 18.7, "highest_NQR_line_MHz": 9.4}, "Cl3": {"Vzz_1e21_V_per_m2": 6.52, "asymmetry": 0.13, "Vzz_axis": "towards a neighbouring Sc", "isotope": "35Cl", "quadrupole_coupling_size_MHz": 12.9, "highest_NQR_line_MHz": 6.46}}}, "ground_state": {"method": "r²SCAN+rVV10", "program": "dft", "energy_above_hull_meV_per_atom": 61, "magnetic_order": "none"}, "notes_on_the_results": {"notes": ["By Löwdin's projections, Cl1's p orbital along the axis of Vzz holds 1.91 electrons, and the two across it 1.80 each on average; Cl2's p orbital along the axis of Vzz holds 1.91 electrons, and the two across it 1.79 each on average; Cl3's p orbital along the axis of Vzz holds 1.80 electrons, and the two across it 1.90 each on average. These counts move charge from anions to cations, so they compare only between sites with like neighbours, and to about 0.03 electron. So small an imbalance says little about the gradient."]}, "run_times": {"this_property": ["r²SCAN+rVV10 single point with electric field gradients (12 atoms, 126 k-points): 7 s on 16 vCPUs (AMD EPYC).", "r²SCAN+rVV10 single point (12 atoms, 126 k-points): 12 s on 16 vCPUs (Intel Xeon).", "Together these used 5.1 vCPU-minutes."]}}